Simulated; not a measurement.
{"film": "amorphous InGaZnO₄ (cooled at 270 K/ps)", "defect": "one added H", "method": "Plane-wave PAW DFT in VASP 6.6.1, with the potentials In_d, Ga_d_GW, Zn, O and H, at 450 eV, in a periodic amorphous cell of about 72 metal atoms, made self-consistent at the one k-point (¼, ¼, ¼). Each run begins with a rough one in PBEsol, which in a charged cell gives a BRMIX warning, as it starts from neutral atoms. Every run is a single point at a structure that r²SCAN relaxed in our DFT code, in a cell that a learned potential had quenched. A defect's structure is a minimum from a search about one site. It needn't be the lowest there, nor its charge the stable one. The cell has one defect for about 100 O, and a uniform background cancels any charge. Its O are matched to the perfect film's by the least movement, which also names any vacant site, and a distance from the defect is from the nearest of that site and its H. r²SCAN and LAK are meta-GGAs, and HSE06 is a screened hybrid. A quadrupole coupling, as NMR sees it, is C_Q = eQV_zz/h, where V_zz is the largest principal value in size of the electric field gradient at the nucleus, with the atoms at rest and no spin. η is that tensor's asymmetry, from 0 to 1, and near 1 the sign of C_Q means little. Q is 2.85783 for ²H, −25.58 for ¹⁷O, 772 for ¹¹⁵In, 107 for ⁷¹Ga and 122 for ⁶⁷Zn, in mb (Pyykkö, Mol. Phys. 116, 1328, 2018), the last good to 8%. The cores are frozen, so their polarisation is left out. The atoms described are any H, any hydroxyl's O, the nearest metal to any H on metal and, where electrons are trapped, the nearby metal or pair of metals whose spheres gain most s electrons in r²SCAN. Beside an H, those must also match the metals that hold the electrons in our DFT code. If that leaves no O or no metal, the most changed one is added, which is that within 4 Å whose 1s level the defect moves most, up or down. In, Ga and Zn count as bonded to O within 2.65, 2.35 and 2.5 Å, and to H within 2.45, 2.2 and 2.25, and H to O within 1.3.", "film's_making": "The film is modelled by 8 cubic, periodic and stoichiometric cells of 168 atoms, with no surface and no hydrogen of their own. A learned potential cooled each from a melt, at 270 K/ps from 1,900 to 700 K, at no pressure. r²SCAN relaxed the cells to zero pressure, though a cube keeps a shear stress of about 1 GPa, and aged them: it put a vacancy (neutral, and +2) or a proton at each O, or a hydride beside each metal atom, relaxed, undid that and relaxed again, and kept any form that was over 0.04 eV lower with no O–O or metal–metal bond. A wider search can still find lower ones. A sputtered or ALD film isn't made so, and its structure may differ.", "known_errors": "Against PySCF's r²SCAN with all electrons in 11 small molecules, the gradients at In, Ga and Zn were on average 10 to 12% too small with the usual potentials, and 2 to 4% with semicore ones, which free the next s and p shells. With either they were about 4% too small at O, and 3% too large at H. In four cells of amorphous InGaZnO₄, semicore potentials raised In's by 10%, Ga's by 9% and Zn's by 4%. No value here is corrected for that. In five defects' cells with the usual potentials, a cutoff of 600 eV or four k-points moved an element's in r²SCAN by under 1% on average. No larger cell was tried, and no second code has repeated a film.", "lab_check": "Against seven measured couplings of Zn, Ga and O in crystalline oxides and hydroxides, r²SCAN's median miss was 20%, which misses our bar of 15%, LAK's 20% and HSE06's 18%. r²SCAN's were 20 to 26% too small at three Ga, 43% at the one Zn, and up to 17% too large at three O. With semicore potentials, which we tried afterwards, its median miss was 18%. We found none at In or H, or in a film.", "series": "Quadrupole couplings: added H atoms in amorphous InGaZnO₄ (cooled at 270 K/ps)", "cell": {"name": "cell 7, site 73", "atoms_with_no_defect": "In24 Ga24 Zn24 O96", "side_Å": 12.9, "film's_density_g/cm³": 5.75}, "charge": "−1", "hydrogen_is": "a hydroxyl", "atoms_within_4_Å_of_the_defect_or_described_below,_by_their_numbers_in_this_cell,_xyz_in_Å": "H 168: 0.00 0.00 0.00; O 128: -0.77 -0.36 0.55; O 118: 1.42 0.17 -0.63; Ga 39: -0.22 -2.18 0.63; Ga 25: 1.79 1.93 -0.14; O 73: -2.20 0.79 -1.54; In 10: -1.50 1.55 1.88; Ga 34: -0.89 2.21 -1.65; O 158: 1.34 2.03 1.65; O 87: -1.19 2.72 0.22; O 76: 1.26 -2.66 -0.45; Zn 51: 1.65 -0.11 -2.53; In 3: -2.99 -0.56 -0.07; Ga 29: 2.76 -1.39 -0.33; O 149: 0.92 2.76 -1.57; O 106: 0.54 -2.33 2.37; O 89: -0.40 0.43 3.34; Ga 40: -1.59 -0.43 -3.00; O 126: 0.15 -1.29 -3.23; Ga 26: 1.29 1.12 3.27; O 99: -2.62 -1.72 -1.99; O 100: -0.76 1.31 -3.40; O 130: 3.50 -0.62 1.15; O 165: -3.36 0.76 1.49; Zn 69: 0.78 -2.97 -2.37; Ga 24: -2.22 -3.43 0.93", "about_this_form": ["Its H is bonded as at charge +1, and metals nearby trap the two further electrons. Except in Ga-rich films with no In, such forms nearly always lie over their site's form at +1 in HSE06, even with the Fermi level at the conduction edge.", "The film doesn't go back once this defect is undone, so its changes include a lasting rearrangement."], "nuclei": [{"nucleus": "²H of atom 168", "is": "a hydroxyl's H", "neighbours_(and_how_many_O_each_metal_has)": "nearest O at 1.016 and 1.57 Å; its O has Ga at 1.91 Å (3 O), In at 2.31 Å (6 O), In at 2.44 Å (5 O)", "C_Q_MHz": {"r²SCAN": 0.165, "LAK": 0.162, "HSE06": 0.165}, "η": {"r²SCAN": 0.11, "LAK": 0.12, "HSE06": 0.11}}, {"nucleus": "¹⁷O of atom 128", "is": "a hydroxyl's O", "neighbours_(and_how_many_O_each_metal_has)": "Ga at 1.91 Å (3 O), In at 2.31 Å (6 O), In at 2.44 Å (5 O); H at 1.016 Å", "from_the_defect_Å": 1.02, "in_the_perfect_film": "Ga at 1.83 Å (4 O), Ga at 1.86 Å (4 O), In at 2.17 Å (6 O)", "moved_from_there_Å": 1.46, "in_the_perfect_film_in_r²SCAN": {"C_Q_MHz": 5.05, "η": 0.59}, "C_Q_MHz": {"r²SCAN": 4.89, "LAK": 4.82, "HSE06": 4.96}, "η": {"r²SCAN": 0.64, "LAK": 0.77, "HSE06": 0.62}}, {"nucleus": "⁷¹Ga of atom 39", "is": "a metal with a share of the trapped electrons", "neighbours": "O at 1.89, 1.90 and 1.91 Å; nearest metal Ga at 2.37 Å", "from_the_defect_Å": 2.28, "in_the_perfect_film": "O at 1.83, 1.86, 1.89 and 1.91 Å; nearest metal Ga at 2.84 Å", "moved_from_there_Å": 1.03, "s_electrons_gained_in_r²SCAN": 0.13, "in_the_perfect_film_in_r²SCAN": {"C_Q_MHz": 18.3, "η": 0.59}, "C_Q_MHz": {"r²SCAN": -17.6, "LAK": -19.4, "HSE06": -18.8}, "η": {"r²SCAN": 0.29, "LAK": 0.28, "HSE06": 0.3}}, {"nucleus": "⁷¹Ga of atom 24", "is": "a metal with a share of the trapped electrons", "neighbours": "O at 1.86, 1.87 and 1.90 Å; nearest metal Ga at 2.37 Å", "from_the_defect_Å": 4.18, "in_the_perfect_film": "O at 1.84, 1.85, 1.86 and 1.87 Å; nearest metal In at 2.95 Å", "moved_from_there_Å": 0.3, "s_electrons_gained_in_r²SCAN": 0.09, "in_the_perfect_film_in_r²SCAN": {"C_Q_MHz": 20.1, "η": 0.31}, "C_Q_MHz": {"r²SCAN": -15.8, "LAK": -17.2, "HSE06": -16.6}, "η": {"r²SCAN": 0.95, "LAK": 0.85, "HSE06": 0.92}}], "other_atoms_within_4_Å": {"columns": "the atom (and its neighbours), its distance from the defect in Å, C_Q in MHz in the perfect film in r²SCAN, the same here in r²SCAN, LAK and HSE06, and η here in r²SCAN", "rows": ["O 118 (Ga2Zn) 1.57 5.01 -2.35 -2.18 -2.49 0.38", "Ga 25 (4 O) 2.64 20.1 12.8 12.8 13.3 0.84", "O 73 (In2Ga2) 2.80 1.30 1.98 1.93 2.02 0.53", "In 10 (5 O, was 4 O) 2.86 189 194 192 204 0.72", "Ga 34 (5 O) 2.90 -17.0 18.9 18.9 19.5 0.45", "O 158 (Ga2Zn) 2.94 4.55 -4.09 -3.86 -4.29 0.70", "O 87 (In2Ga) 2.97 5.28 5.43 5.10 5.66 0.55", "O 76 (InGa2Zn) 2.98 -2.59 2.40 2.30 2.43 0.57", "Zn 51 (4 O) 3.02 18.2 -21.6 -21.8 -22.5 0.33", "In 3 (6 O) 3.04 109 166 167 176 0.52", "Ga 29 (5 O, was 4 O) 3.10 -29.4 -26.6 -26.8 -28.0 0.37", "O 149 (InGa2) 3.31 5.57 5.74 5.45 5.90 0.26", "O 106 (In2Ga) 3.37 4.41 3.62 3.36 3.80 0.86", "O 89 (In2Ga) 3.39 5.58 5.79 5.37 6.02 0.17", "Ga 40 (5 O) 3.42 16.1 15.5 15.5 15.9 0.45", "O 126 (InGaZn2) 3.48 2.43 2.44 2.36 2.53 0.79", "Ga 26 (4 O) 3.69 14.4 15.9 15.9 16.8 0.35", "O 99 (InGaZn2) 3.71 3.57 3.28 3.10 3.44 0.52", "O 100 (Ga3) 3.72 4.50 4.57 4.28 4.72 0.45", "O 130 (GaZn2) 3.74 4.43 4.92 4.60 5.09 0.62", "O 165 (In2Zn) 3.76 6.04 5.66 5.15 5.94 0.17", "Zn 69 (4 O) 3.88 -4.7 -8.4 -8.6 -8.7 0.52"]}, "run_times": ["r²SCAN ground state, with core levels and field gradients, in VASP, 2 runs (168 to 169 atoms): 680 to 871 s each on 16 vCPUs (AMD EPYC).", "LAK ground state, with core levels and field gradients, in VASP (169 atoms): 1,000 s on 16 vCPUs (AMD EPYC).", "HSE06 ground state, with core levels and field gradients, in VASP (169 atoms): 3,030 s on 16 vCPUs (Intel Xeon)."]}